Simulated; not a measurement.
{"series": "SiI2N(C(CH3)(NCH(CH3)2))(CH(CH3)2)*, on the clean faces of conductors", "what_changes": "the face", "about": "These values are gathered from the members' own records, and the series may have further members that aren't given here. A pair of members is compared in the methods that have both. The methods disagree on it if two put it in opposite orders, each by more than any stated margin, and it's otherwise too close to tell if one is within that margin. Signs are counted likewise. A percentage is null where the mean size is within the margin. Agreement between methods doesn't show that they're right.", "quantities": [{"quantity": "the energy of 8 CH4(g) + 2 NH3(g) + SiH4(g) + 2 HI(g) → SiI2N(C(CH3)(NCH(CH3)2))(CH(CH3)2)* + 13.5 H2(g), in eV", "methods_and_checks": ["Plane-wave PAW DFT. rev-vdW-DF2 made the structures and vibrations, from starts that learned potentials proposed, and r²SCAN+rVV10, optB88-vdW and RPBE are single points on those structures. optB88-vdW is close kin to rev-vdW-DF2, so their agreement shows little, and RPBE has no dispersion, so it binds large fragments too weakly. A star marks what is adsorbed. Each fragment is alone in its cell on a clean face, where a film that grows is crowded and rough. Energies are electronic, with no zero-point energy unless they say so. Against 9 binding energies of H, O and small molecules on Ru, Rh and Ir, derived from measurements, the mean absolute error was 0.33 eV (29% of the mean size) in rev-vdW-DF2, 0.49 (43%) in r²SCAN+rVV10, 0.33 (29%) in optB88-vdW and 0.29 (25%) in RPBE. In rev-vdW-DF2, all of them were too strong. RPBE's error is mostly that of NH₃ and two alkanes, which it binds too weakly or not at all. In rev-vdW-DF2, 7 differences between them of over 0.2 eV (0.61 on average) were 25% off, and 100% had the right sign. So rev-vdW-DF2 missed our pass mark (0.2 eV and 25%, with differences under 50% off and 85% right in sign). Trends between faces are barely tested. No measured case had a halogen, a precursor or a large ligand, or was on Mo or a compound."], "members": [{"member": "CoSi(100)", "note": "In DFT 3 of its 5 starts didn't stay whole, and the lowest of those became SiIN(C(CH3)(NCH(CH3)2))(CH(CH3)2)* + I*, so this minimum may be a high and short-lived one, whose energy is no guide to how strongly the face binds it.", "rev-vdW-DF2": 2.1, "r²SCAN+rVV10": 2.75, "optB88-vdW": 1.89, "RPBE": 6.91}, {"member": "CoSi₂(110)", "rev-vdW-DF2": 2.71, "r²SCAN+rVV10": 3.35, "optB88-vdW": 2.47, "RPBE": 7.24}, {"member": "CoSi₂(111)", "rev-vdW-DF2": 2.87, "r²SCAN+rVV10": 3.51, "optB88-vdW": 2.67, "RPBE": 7.33}, {"member": "NiSi(010)", "note": "In DFT 2 of its 4 starts didn't stay whole, and the lowest of those became SiIN(C(CH3)(NCH(CH3)2))(CH(CH3)2)* + I*, so this minimum may be a high and short-lived one, whose energy is no guide to how strongly the face binds it. ", "rev-vdW-DF2": 2.44, "r²SCAN+rVV10": 2.96, "optB88-vdW": 2.23, "RPBE": 6.99}, {"member": "NiSi(111)", "rev-vdW-DF2": 2.42, "r²SCAN+rVV10": 3.11, "optB88-vdW": 2.19, "RPBE": 6.97}, {"member": "NiSi₂(111)", "rev-vdW-DF2": 3.58, "r²SCAN+rVV10": 4.33, "optB88-vdW": 3.25, "RPBE": 7.86}, {"member": "δ-Ni₂Si(100)", "rev-vdW-DF2": 2.1, "r²SCAN+rVV10": 2.7, "optB88-vdW": 1.87, "RPBE": 6.68}], "agreement": {"margin": 0.05, "all methods but RPBE": {"on_each_member's_sign": {"agree": 7, "disagree": 0}, "on_each_pair's_order": {"agree": 19, "disagree": 0, "too_close_to_tell": 2}}, "all methods": {"on_each_member's_sign": {"agree": 7, "disagree": 0}, "on_each_pair's_order": {"agree": 19, "disagree": 0, "too_close_to_tell": 2}}, "r²SCAN+rVV10 against rev-vdW-DF2": {"on_each_member's_sign": {"agree": 7, "disagree": 0}, "on_each_pair's_order": {"agree": 19, "disagree": 0, "too_close_to_tell": 2}, "mean_difference": 0.641, "mean_absolute_difference_as_percent_of_the_mean_size": 24.6, "mean_absolute_difference_in_changes_between_members_as_percent_of_their_mean_size": 14.0}, "optB88-vdW against rev-vdW-DF2": {"on_each_member's_sign": {"agree": 7, "disagree": 0}, "on_each_pair's_order": {"agree": 19, "disagree": 0, "too_close_to_tell": 2}, "mean_difference": -0.236, "mean_absolute_difference_as_percent_of_the_mean_size": 9.1, "mean_absolute_difference_in_changes_between_members_as_percent_of_their_mean_size": 7.5}, "RPBE against rev-vdW-DF2": {"on_each_member's_sign": {"agree": 7, "disagree": 0}, "on_each_pair's_order": {"agree": 19, "disagree": 0, "too_close_to_tell": 2}, "mean_difference": 4.54, "mean_absolute_difference_as_percent_of_the_mean_size": 174.3, "mean_absolute_difference_in_changes_between_members_as_percent_of_their_mean_size": 29.5}}}]}